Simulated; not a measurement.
{"material": "amorphous C₅₁H₂₈Si₂₁ at 2.037 g/cm³", "nominal_atomic_percent": {"C": 51.0, "H": 28.0, "Si": 21.0}, "how_its_cells_were_made": "Learned potentials (NEPs) cooled 6 melts of about 123 atoms (starting temperature 3800 to 4000 K) at 8.3 to 8.8 K/ps, at the stated density. Of several coolings of each, the amorphous one of lowest energy was annealed by the learned potential PET-MAD. The amorphous ones were 5 from NEP89. VASP, in r²SCAN+rVV10 without spin, then relaxed each glass's atoms at 0 K. Springs hindered gas molecules from forming while it was hot. The density is an input. So fast a quench leaves far more dangling bonds than a real film has, and the composition may really crystallise or unmix.", "caution": "Some of these results are doubtful; see the notes after them.", "remarks": ["Some of these results are doubtful; see the notes after them."], "cells": 5, "density": {"method": "It's an input.", "g_per_cm3": 2.04}, "pressure": {"method": "The static pressure at that density, in r²SCAN+rVV10 by our DFT code.", "known_error": "It was within 1.5 GPa of VASP's in 19 films. It depends on the quench, and isn't a prediction of a deposited film's stress.", "gpa": -0.3}, "thermal_conductivity": {"method": "Calculated by the harmonic theory of Allen and Feldman, in r²SCAN+rVV10 without spin, by our plane-wave PAW DFT code. That relaxed each cell's atoms again at its volume, to 0.003 eV/Å, and found its force constants by perturbation theory, at 500 eV and the k-point (¼, ¼, ¼). They were interpolated to 4×4×4 wavevectors, with the long-ranged forces of the Born charges. Those forces are left out in cells 2, 3 and 5, where the filled and empty levels at that k-point, which may be a defect's, lie within 0.5 eV, and the levels there are smeared by 0.05 eV. A mode's diffusivity sums its couplings to the others by the heat flux, and we gave that sum's delta function a Gaussian's standard deviation of 1.9 to 2 meV, which is four spacings of the lower half of the modes. The modes have Bose–Einstein statistics, and the structure is frozen at every temperature. Anharmonicity, the long free paths of sound waves, any electrons' heat and a film's interfaces are left out.", "known_error": "It failed its check, and can read far too low. For 17 films of silicon nitride, silicon and carbon at room temperature, it gave a median 0.7 of the measured value, and 0.4 to 1.0 for eight in ten. It told them apart no better than one constant does. Hydrogenated silicon came out at a third of the measured value, and a bulk diamond-like carbon at under a tenth. Three carbon films read 0.8 to 1.5 at room temperature, and 0.4 to 0.9 at 100 K.", "numerical_tests": "In tests on ten networks' cells, more k-points moved the value at 300 K by 1% or less, and the Born charges' forces by up to 3%. Twice the atoms raised silicon's by 11%. VASP's force constants, with our own sum, agreed within about 1% in one cell.", "cautions": ["Some of these results are doubtful; see the notes after them."], "at_300_k_w_per_m_k": 0.761, "its_standard_error_over_the_cells": 0.007, "by_cell_at_300_k_w_per_m_k": {"1": 0.789, "2": 0.751, "3": 0.759, "4": 0.753, "5": 0.756}, "thermal_diffusivity_at_300_k_mm2_per_s": 0.425, "by_temperature_w_per_m_k": {"100 K": 0.336, "150 K": 0.501, "200 K": 0.619, "250 K": 0.702, "300 K": 0.761, "400 K": 0.838, "500 K": 0.883, "600 K": 0.911}, "notes_on_the_results": {"cautions": ["In cells 1, 2, 3 and 5, halving or doubling the Gaussian changes the value at 100 K by 10 to 16%."]}}, "minimum_thermal_conductivity": {"method": "Cahill and Pohl's formula, for comparison, with the speeds of sound from Voigt's averages of VASP's r²SCAN+rVV10 elastic constants. For those a learned potential proposed how the ions follow a strain.", "known_error": "For 17 films, the value at 300 K was a median 0.75 of the measured one, and 0.55 to 1.5 for eight in ten. It told them apart no better than one constant does.", "longitudinal_and_transverse_speeds_km_per_s": [8.35, 4.95], "at_300_k_w_per_m_k": 1.6, "at_high_temperature_w_per_m_k": 2.2}, "thermodynamics": {"method": "Our harmonic sums over the same r²SCAN+rVV10 modes of our DFT code, at constant volume.", "known_error": "They weren't checked against measurements. They leave out anharmonicity, expansion, the glass transition and the configurational entropy.", "heat_capacity_j_per_g_k": {"100 K": 0.23, "150 K": 0.409, "200 K": 0.581, "250 K": 0.739, "300 K": 0.88, "400 K": 1.11, "500 K": 1.29, "600 K": 1.41}, "vibrational_entropy_at_300_k_j_per_k_and_mole_of_atoms": 8.39, "zero_point_energy_mev_per_atom": 172.0}, "vibrations": {"method": "Our sums over the same harmonic r²SCAN+rVV10 modes and Allen–Feldman diffusivities of our DFT code, with the cells pooled. A participation ratio is 1 where all atoms share a mode's energy equally.", "known_error": "They weren't checked against measurements. In four cells of various glasses, VASP's wavenumbers agreed within about 5 cm⁻¹ (root mean square). So small a cell describes the lowest band poorly, and overstates a localised mode's participation ratio.", "columns": ["per cent of the modes", "their mean diffusivity in mm²/s", "per cent of the conductivity at 300 K", "their mean participation ratio at Γ", "per cent of the infrared intensity at Γ, by the Born charges of cells 1 and 4"], "by_wavenumber_per_cm": {"0 to 200": [8.1, 0.856, 36.2, 0.28, 1.4], "200 to 400": [17.6, 0.524, 42.2, 0.33, 4.7], "400 to 600": [14.2, 0.299, 15.1, 0.28, 11.1], "600 to 800": [15.5, 0.136, 4.9, 0.22, 26.7], "800 to 1000": [12.1, 0.066, 1.2, 0.12, 21.3], "1000 to 1200": [8.3, 0.035, 0.2, 0.09, 7.5], "1200 to 1400": [8.0, 0.031, 0.1, 0.08, 10.0], "1400 to 1600": [6.5, 0.021, 0.0, 0.06, 9.1], "1600 to 1800": [0.4, 0.005, 0.0, 0.04, 3.2], "1800 to 2000": [0.1, 0.0, 0.0, 0.01, 0.0], "2000 to 2200": [0.5, 0.0, 0.0, 0.01, 1.2], "2200 to 2400": [0.2, 0.0, 0.0, 0.01, 0.0], "2600 to 2800": [0.1, 0.001, 0.0, 0.01, 0.0], "2800 to 3000": [2.3, 0.001, 0.0, 0.01, 0.7], "3000 to 3200": [5.8, 0.002, 0.0, 0.02, 1.1], "3200 to 3400": [0.4, 0.0, 0.0, 0.01, 0.1]}}, "notes_on_the_results": {"caution": ["Some or all of this glass's cells have partly unmixed, into domains about as wide as a cell. So the values can depend on the cell's size, and needn't be a uniform glass's."], "remarks": ["1 of the 6 melts ended with crystallites or stacked layers, and is left out."]}, "run_times": ["r²SCAN+rVV10 relaxation, perturbation theory with a field and Allen–Feldman sums in our DFT code, 2 runs (122 to 123 atoms): 695 to 803 s each on 16 vCPUs (AMD EPYC).", "r²SCAN+rVV10 relaxation, perturbation theory and Allen–Feldman sums in our DFT code, 3 runs (121 to 126 atoms): 591 to 641 s each on 16 vCPUs (AMD EPYC)."]}